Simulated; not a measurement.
{"formula": "LaZnPO", "space_group": "P4/nmm", "property": "point defect", "of": {"defect": "La vacancy"}, "method": {"name": "r²SCAN supercell at one k-point, searched from several starting structures in PBEsol, corrected for its size, and set against HSE06's band edges", "program": "VASP 6.6.1, with our DFT code for the band edges and the permittivity, and pydefect 0.10.1 for the correction"}, "notes": ["Charges from +1 to −3 were calculated, in a supercell of 64 atoms whose images lie 11.4 Å apart. There, at one mean-value k-point, away from Γ, VASP relaxed 19 defect structures with PBEsol, and then, with r²SCAN, the best at each charge that the defect held. A relaxation stops, often at its first step in the second functional, once it is predicted to gain under 4 meV more in the first or 8 meV in the second, and that gain is counted. One that runs out of steps may have up to 50 meV left. The size correction (after Kumagai and Oba) uses a static permittivity of 19 to 26 by axis.", "At a charge of −1 or above, the vacancy's holes can bond the anions around it in many ways. So further starting structures brought those anions together, or moved one towards the empty site. The most promising new structures, if any, were also relaxed in r²SCAN, and count where it finds them clearly lower. A still lower one isn't ruled out. Much of the conduction-band bottom lies on La, whose 4f levels r²SCAN misplaces, so the defect's levels are less sure than usual.", "O₂ is taken as no richer than at 1000 K and 1 bar, and all else is at 0 K."], "caution": "Some of these results are doubtful; see the notes after them.", "values": {"host_band_gap_eV": 1.43, "stable_charges": [0, -1, -2, -3], "transition_levels": [{"charges": "0/-1", "above_valence_band_eV": 0.02, "below_conduction_band_eV": 1.42, "kind": "shallow acceptor"}, {"charges": "-1/-2", "above_valence_band_eV": 0.07, "below_conduction_band_eV": 1.36, "kind": "shallow acceptor"}, {"charges": "-2/-3", "above_valence_band_eV": 0.16, "below_conduction_band_eV": 1.27, "kind": "shallow acceptor"}], "formation_energy_with_fermi_level_at_valence_band_top_eV": {"0": 6.13, "-1": 6.15, "-2": 6.22, "-3": 6.38}, "formation_energy_with_fermi_level_in_mid_gap_eV": 4.23, "growth_for_these_energies": {"favours_the_defect": "most", "chemical_potentials_from_elements_at_0_K_eV": {"La": -3.88}, "in_equilibrium_with": ["solid ZnP₂ from the Materials Project", "solid Zn₃P₂ from the Materials Project", "solid LaPO₄ from the Materials Project"]}, "opposite_growth": {"chemical_potentials_from_elements_at_0_K_eV": {"La": -2.28}, "in_equilibrium_with": ["solid La₂O₃ from the Materials Project", "solid LaP from the Materials Project", "solid LaZn₁₃ from the Materials Project"], "adds_to_formation_energy_eV": 1.6}}, "structure": {"origin_choice": 2, "cell": {"a": 4.028, "c": 8.94}, "sites": [["La", "2c", 0.25, 0.25, 0.3608], ["Zn", "2a", 0.75, 0.25, 0], ["P", "2c", 0.25, 0.25, 0.8388], ["O", "2b", 0.75, 0.25, 0.5]], "relaxed_in": "r²SCAN", "starting_structure": "a calculated one from the Materials Project"}, "ground_state": {"method": "r²SCAN", "program": "our DFT code", "energy_above_hull_meV_per_atom": 0, "magnetic_order": "none"}, "notes_on_the_results": {"notes": ["Aligned by the mean electrostatic potential, HSE06's valence-band top lies 0.29 eV below r²SCAN's, and its conduction-band bottom 0.22 eV above r²SCAN's, whose gap is 0.93 eV with the supercell's settings. Unless it is said below, a deep level stays put while those edges move, so its depth changes by that edge's shift.", "The level (0/−1) is shallow: no deeper state of its hole was found by a search that began in PBEsol, and a hydrogen-like model with a calculated band mass of 0.72 free-electron masses binds it by roughly 0.017 eV. The level (−1/−2) is shallow: no deeper state of its hole was found by a search that began in PBEsol, and a hydrogen-like model with a calculated band mass of 0.72 free-electron masses binds it by roughly 0.07 eV. The level (−2/−3) is shallow: no deeper state of its hole was found by a search that began in PBEsol, and a hydrogen-like model with a calculated band mass of 0.72 free-electron masses binds it by roughly 0.16 eV.", "At a charge of −3, its 4 nearest O (at first 2.37 Å away) move about 0.25 Å outwards.", "With the Fermi level at the valence-band top, the formation energy is 11.13 eV at a charge of +1. By these runs that charge is never stable, and in a larger cell the defect may not keep it.", "The size correction reaches 1.8 eV, so the energy at a charge of −3 is less sure.", "The remaining notes are on the crystal's structure and ground state.", "At its size, the gap in r²SCAN is typically 20 to 40% too narrow, by our tests, and can be under half the real one."], "on_the_method": {"known_error": "This sort of defect wasn't checked systematically, but donors' levels deeper than 0.1 eV were 0.4 eV from measured ones on average, and anion vacancies' 0.6 eV; formation energies were 0.5 eV off for Schottky and Frenkel pairs, nearly all in halides, and a like calculation of neutral oxygen vacancies was 0.8 eV off."}}, "run_times": {"this_property": ["Our DFT code, r²SCAN single point (8 atoms, 64 k-points): 7 s on 4 vCPUs (AMD EPYC).", "Our DFT code, HSE06 single point with band energies (8 atoms, 147 k-points, bands at 2 k-points): 52 s on 16 vCPUs (AMD EPYC).", "Our DFT code, r²SCAN single point with band energies (8 atoms, 128 k-points, bands at 4 k-points): 7 s on 4 vCPUs (AMD EPYC).", "Our DFT code, r²SCAN DFPT Γ-point phonons, permittivity and Born charges with their ground state (8 atoms, 144 k-points, 486-point k-mesh for the density and further k-points of its own for the field's response): 33 s on 16 vCPUs (AMD EPYC).", "pydefect, finite-size charge corrections, 20 runs: 2 to 3 s each on 4 vCPUs (AMD EPYC), summing to 46 s.", "Its runs, timed or not, include those on the perfect crystal, and any on an element, but not those behind its hull of competing phases."]}}